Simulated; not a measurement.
{"formula": "AgAuIn2O4", "space_group": "P-6m2", "property": "point defect", "of": {"defect": "In vacancy"}, "method": {"name": "r²SCAN supercell at one k-point, searched from several starting structures in PBEsol, corrected for its size, and set against HSE06's band edges", "program": "VASP 6.6.1, with our DFT code for the band edges and the permittivity, and pydefect 0.10.1 for the correction", "known_error": "This sort of defect wasn't checked systematically, but donors' levels deeper than 0.1 eV were 0.4 eV from measured ones on average, and anion vacancies' 0.6 eV; formation energies were 0.5 eV off for Schottky and Frenkel pairs, nearly all in halides, and a like calculation of neutral oxygen vacancies was 0.8 eV off; those tests had no host whose gap r²SCAN closes."}, "notes": ["Charges from +1 to −3 were calculated, in a supercell of 72 atoms whose images lie 9.9 Å apart. There, at one mean-value k-point, away from Γ, VASP relaxed 22 defect structures with PBEsol, and then, with r²SCAN, the best at each charge that the defect held. A relaxation stops, often at its first step in the second functional, once it is predicted to gain under 4 meV more in the first or 8 meV in the second, and that gain is counted. One that runs out of steps may have up to 50 meV left. The size correction (after Kumagai and Oba) uses a static permittivity of 7.4 to 8.8 by axis, from our DFT code's perturbation theory with r²SCAN. That functional gives this crystal next to no gap, so the permittivity is a rough one, from a coarse k-mesh that avoids the points of high symmetry, and with the response to a field in HSE06.", "At a charge of −1 or above, the vacancy's holes can bond the anions around it in many ways. So further starting structures brought those anions together, or moved one towards the empty site. The most promising new structures, if any, were also relaxed in r²SCAN, and count where it finds them clearly lower. A still lower one isn't ruled out.", "The remaining notes are on the crystal's structure and ground state.", "r²SCAN puts Cu's and Ag's filled d levels too high, so such a compound's gap is typically 0.8 to 1.5 eV too narrow, and can close."], "caution": "Some of these results are doubtful; see the notes after them.", "values": {"host_band_gap_eV": 0.73, "stable_charges": [0, -1], "further_charges_may_be_stable": true, "transition_levels": [{"charges": "0/-1", "above_valence_band_eV": null, "below_conduction_band_eV": null}], "formation_energy_with_fermi_level_at_valence_band_top_eV": {"0": null, "-1": 1.97}, "formation_energy_with_fermi_level_in_mid_gap_eV": 1.6, "growth_for_these_energies": {"chemical_potentials_from_elements_at_0_K_eV": {"In": -4.1}, "in_equilibrium_with": ["the phases into which the crystal would decompose, in its place", "solid AgAu₃ from the Materials Project", "solid In₂O₃ from the Materials Project", "solid AgAuO₂ from the Materials Project", "solid AgInO₂ from the Materials Project"]}}, "structure": {"cell": {"a": 3.301, "c": 12.506}, "sites": [["Ag", "1a", 0, 0, 0], ["Au", "1d", "1/3", "2/3", 0.5], ["In", "2i", "2/3", "1/3", 0.2519], ["O", "2g", 0, 0, 0.1667], ["O", "2h", "1/3", "2/3", 0.336]], "relaxed_in": "r²SCAN", "starting_structure": "a calculated one from the Open Quantum Materials Database"}, "ground_state": {"method": "r²SCAN", "program": "our DFT code", "energy_above_hull_meV_per_atom": 19, "magnetic_order": "none"}, "notes_on_the_results": {"notes": ["Aligned by the mean electrostatic potential, HSE06's valence-band top lies 0.47 eV below r²SCAN's, and its conduction-band bottom 0.23 eV above r²SCAN's, whose gap is 0.03 eV with the supercell's settings. Since its bands meet or nearly do, r²SCAN's edges needn't be the same states as HSE06's, so whatever rests on them is rough. Spin–orbit coupling is left out, and may narrow that gap by up to a few tenths of an eV. Unless it is said below, a deep level stays put while those edges move, so its depth changes by that edge's shift.", "The level (0/−1) isn't settled: at a charge of 0, not every starting structure settled in the search for a distortion that traps its hole. It isn't known whether the defect can turn positive.", "At a charge of −1, one Ag atom nearby moves 3.7 Å, into the empty site, and then has 6 O at 2.03 to 2.39 Å.", "By these energies the crystal can't form from O₂ at 1000 K and 1 bar (−1.10 eV for O), so, of the growths that its competing phases allow, the one that needs the least of that gas is taken, whether or not it is the best. These energies put the crystal 19 meV per atom above its competing phases of other formulas, which is within the functional's error, so it is taken as level with them, which narrows the chemical potentials' range or fixes them.", "These further numbers aren't settled. By r²SCAN's own states, at +1, 0 and −1, (0/−1) lies 0.15 eV inside the valence band. A carrier in a wide orbital is counted from its band edge there, and moves with it from r²SCAN to HSE06. The energy of so spread a hole depends on the cell. At its one k-point, the perfect crystal's highest filled level lies 0.06 eV below the valence-band top.", "These numbers aren't settled, and are only for information. With the Fermi level at the valence-band top, the formation energy came out at 1.85 eV or less at a charge of 0. A bound isn't a run's energy, but that of the next charge with a weakly bound carrier added.", "With the Fermi level at the valence-band top, the formation energy is 2.86 eV at a charge of +1. By these runs that charge is never stable, and in a larger cell the defect may not keep it.", "At a charge of −1 it has in effect become Ag on In's site beside a vacancy of Ag. No barrier to that change was calculated, so a plain vacancy may persist, with other levels. Only the nearest neighbours are listed, so longer bonds may be left out.", "The remaining notes are on the crystal's structure and ground state.", "Spin–orbit coupling takes the ground state's density of states at the Fermi level from 0.02 to 0.11 per eV per atom."]}, "run_times": {"this_property": ["Our DFT code, r²SCAN single point (8 atoms, 98 k-points): 6 s on 4 vCPUs (AMD EPYC).", "Our DFT code, HSE06 single point with band energies (8 atoms, 192 k-points, bands at 4 k-points): 58 s on 16 vCPUs (AMD EPYC).", "Our DFT code, HSE06 single point (8 atoms, 192 k-points): 23 s on 16 vCPUs (AMD EPYC).", "Our DFT code, r²SCAN single point with band energies (8 atoms, 243 k-points, bands at 4 k-points): 11 s on 4 vCPUs (AMD EPYC).", "Our DFT code, r²SCAN DFPT permittivity and Born charges with their ground state (8 atoms, 98 k-points): 4.7 min on 4 vCPUs (AMD EPYC).", "Our DFT code, HSE06 DFPT permittivity and Born charges with their ground state (8 atoms, 98 k-points): 16 min on 16 vCPUs (AMD EPYC).", "Our DFT code, r²SCAN DFPT Γ-point phonons with their ground state (8 atoms, 98 k-points): 22 min on 4 vCPUs (AMD EPYC).", "pydefect, finite-size charge corrections, 22 runs: 2 to 3 s each on 4 vCPUs (AMD EPYC), summing to 61 s.", "Its runs, timed or not, include those on the perfect crystal, and any on an element, but not those behind its hull of competing phases."]}}